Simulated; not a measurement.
{"formula": "K3VF6", "space_group": "C2/m", "property": "magnetic ordering temperature, exchange couplings and magnons", "method": {"name": "r²SCAN+U (U = 1 eV on V) fit to collinear orders' energies, with a classical Monte Carlo", "program": "The DFT code and UppASD 6.0.2", "known_error": "On oxides and fluorides with a U it was mostly too low, and came within a quarter of the measured ordering temperature for 7 of 9 in our first test but only 1 of 11 in a second, where it gave 0.1 to 2 times the measured one, and it was far too high for a ferromagnetic iodide."}, "notes": ["These values belong to the calculated collinear order, which may well not be the real one, and another order would have others.", "The couplings are from the energies of collinear orders, with the relaxed crystal held. 18 runs were made, in cells of up to 40 atoms. The k-meshes have 18 to 36 points.", "The model leaves out anisotropy, which can hold a collinear order against a small gain.", "The Curie–Weiss temperature is much rougher than an ordering temperature, and can have the wrong sign where couplings compete.", "A coupling's neighbours are the number of such pairs that an atom of its first site has, on average.", "With the same couplings, quantum spins S would have mean-field and Curie–Weiss temperatures (S + 1)/S times as large as these classical ones.", "With a U the couplings and magnons may still be too strong. Classical spins order too low, which can hide that in the temperature.", "The remaining notes are on the crystal's structure and ground state.", "In our tests on five chlorides and bromides, the gap in r²SCAN with a U was up to 1.5 eV too narrow. We have tested no fluoride, whose gap may be several eV too narrow.", "r²SCAN+U can choose the wrong magnetic order, or give one to a crystal that really has none.", "With a U, an order of the d orbitals can distort a crystal far more than it really does."], "caution": "The crystal's structure or ground state is in some doubt; see the notes after the results.", "values": {"curie_temperature_K": null, "mean_field_temperature_K": null, "curie_weiss_temperature_K": 0.041, "model_keeps_the_order": false, "magnon_bandwidth_meV": null, "mean_spins_with_what_they_induce_μB": {"V": 2.0}, "chief_couplings": [{"pair": "V–V", "distance_Å": 6.03, "neighbours": 4, "J_meV": 0.0}, {"pair": "V–V", "distance_Å": 6.07, "neighbours": 2, "J_meV": -0.01}, {"pair": "V–V", "distance_Å": 6.27, "neighbours": 2, "J_meV": 0.0}, {"pair": "V–V", "distance_Å": 6.29, "neighbours": 4, "J_meV": 0.01}, {"pair": "V–V", "distance_Å": 8.71, "neighbours": 2, "J_meV": 0.0}, {"pair": "V–V", "distance_Å": 8.73, "neighbours": 4, "J_meV": 0.0}]}, "measured": ["Measured on K3VF6 (phase not stated): Curie-Weiss temperature -14 K."], "structure": {"cell": {"a": 10.429, "b": 6.074, "c": 6.266, "beta": 123.52}, "sites": [["K", "2a", 0, 0, 0], ["K", "4i", 0.241, 0, 0.7279], ["V", "2d", 0, 0.5, 0.5], ["F", "4i", 0.2918, 0, 0.1943], ["F", "8j", 0.0577, 0.2744, 0.347]], "relaxed_in": "r²SCAN+U (U = 1 eV on V)", "starting_structure": "a calculated one from the Materials Cloud three-dimensional crystals database, as copied in the data set Massive Atomic Diversity"}, "ground_state": {"method": "r²SCAN+U", "program": "dft", "energy_above_hull_meV_per_atom": 5, "magnetic_order": "ferromagnetic", "kind_of_order_is_decided_in_this_method": false}, "notes_on_the_results": {"notes": ["They are fitted to E = −Σ J e·e over pairs of unit vectors, so a positive J favours parallel spins. There are 6 couplings, out to 8.7 Å, which take in those of longer bonds. The fit misses the energies by 0.00 meV per spin, where those energies span 0.04 meV per spin.", "All of one atom's couplings add up to: V +0.01 meV.", "Cooled in UppASD, the model ends in a spiral with a period of about 15 Å, 0.01 meV per spin below this order. That gain is 69.9% of the cooled state's energy. In that state the V–V pairs at 6.07 Å that are parallel in this order have a mean cosine of −0.81, and the V–V pairs at 6.29 Å that are parallel in this order have a mean cosine of +0.31.", "In a classical Monte Carlo (UppASD) the cooled state orders at 0.07 K, against 0.13 K in mean field. Since that state isn't the collinear order that was calculated, neither of its temperatures is given as a value.", "The remaining notes are on the crystal's structure and ground state.", "The crystal's relaxation moved far from the starting structure.", "The crystal's relaxation began in space group Fm-3m with 10 atoms in the primitive cell, and didn't keep that symmetry.", "The crystal lies 5 meV per atom above another structure of this formula, one built by analogy in space group P2_1/c.", "The magnetic order is undecided, since the lowest states are too close to rank with confidence."]}, "run_times": {"this_property": ["r²SCAN+U single point, 6 runs (20 atoms, spin-polarised): from 17 s (30 k-points) to 24 s (36 k-points) on 4 vCPUs (AMD EPYC), summing to 1.9 min.", "r²SCAN+U single point, 12 runs (spin-polarised): from 9 s (20 atoms, 32 k-points) to 22 s (40 atoms, 18 k-points) on 16 vCPUs (AMD EPYC), summing to 2.9 min.", "UppASD, classical Heisenberg Monte Carlo temperature scan with the model's ground state (1 spin and 9 couplings per cell, supercells of some thousands of spins): 23 s on 16 vCPUs (AMD EPYC).", "Together these used 61 vCPU-minutes."]}}